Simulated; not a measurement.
{"formula": "Li2Mg2(SO4)3", "space_group": "Pbcn", "property": "electric field gradients and quadrupole couplings", "method": {"name": "r²SCAN", "program": "dft", "known_error": "In our tests on 74 crystals, 83 quadrupole couplings of various elements lay typically 10% from the measured ones, and within 25% four times in five, though small ones can be far off."}, "notes": ["The gradients are for atoms at rest. Vzz is the tensor's principal value of largest size. A coupling is the size of eQVzz/h, for the isotope's tabulated quadrupole moment Q (Stone, IAEA, INDC(NDS)-0833, 2021). A site's number counts its element's sites in the structure's order.", "The remaining notes are on the crystal's structure and ground state.", "The gap in r²SCAN is typically 20 to 30% too narrow, by our tests."], "structure": {"cell": {"a": 12.143, "b": 8.56, "c": 8.707}, "sites": [["Li", "8d", 0.1808, 0.2146, 0.2233], ["Mg", "8d", 0.1106, 0.2542, 0.5417], ["S", "4c", 0, 0.4528, 0.25], ["S", "8d", 0.1484, 0.1049, 0.8953], ["O", "8d", 0.0353, 0.1483, 0.9305], ["O", "8d", 0.0629, 0.4535, 0.6412], ["O", "8d", 0.0786, 0.3491, 0.332], ["O", "8d", 0.16, 0.0672, 0.3925], ["O", "8d", 0.1819, 0.1671, 0.7432], ["O", "8d", 0.2226, 0.1697, 0.015]], "relaxed_in": "r²SCAN", "starting_structure": "a measured one from the Crystallography Open Database"}, "values": {"sites": {"Li": {"Vzz_1e21_V_per_m2": 0.107, "asymmetry": 0.74, "isotope": "7Li", "quadrupole_coupling_size_MHz": 0.103, "highest_NQR_line_MHz": 0.056}, "Mg": {"Vzz_1e21_V_per_m2": 0.25, "asymmetry": 0.48, "Vzz_axis": "towards a neighbouring O", "isotope": "25Mg", "quadrupole_coupling_size_MHz": 1.2, "highest_NQR_line_MHz": 0.345}, "S1": {"Vzz_1e21_V_per_m2": 0.97, "asymmetry": 0.14, "isotope": "33S", "quadrupole_coupling_size_MHz": 1.63, "highest_NQR_line_MHz": 0.816}, "S2": {"Vzz_1e21_V_per_m2": -0.8, "asymmetry": 0.8, "isotope": "33S", "quadrupole_coupling_size_MHz": 1.34, "highest_NQR_line_MHz": 0.739}, "O1": {"Vzz_1e21_V_per_m2": 13.9, "asymmetry": 0.07, "isotope": "17O", "quadrupole_coupling_size_MHz": 8.63, "highest_NQR_line_MHz": 2.59}, "O2": {"Vzz_1e21_V_per_m2": 13.9, "asymmetry": 0.06, "isotope": "17O", "quadrupole_coupling_size_MHz": 8.58, "highest_NQR_line_MHz": 2.57}, "O3": {"Vzz_1e21_V_per_m2": 14.2, "asymmetry": 0.15, "isotope": "17O", "quadrupole_coupling_size_MHz": 8.77, "highest_NQR_line_MHz": 2.62}, "O4": {"Vzz_1e21_V_per_m2": 14.0, "asymmetry": 0.17, "isotope": "17O", "quadrupole_coupling_size_MHz": 8.69, "highest_NQR_line_MHz": 2.59}, "O5": {"Vzz_1e21_V_per_m2": 14.3, "asymmetry": 0.12, "isotope": "17O", "quadrupole_coupling_size_MHz": 8.83, "highest_NQR_line_MHz": 2.64}, "O6": {"Vzz_1e21_V_per_m2": 14.3, "asymmetry": 0.17, "isotope": "17O", "quadrupole_coupling_size_MHz": 8.84, "highest_NQR_line_MHz": 2.64}}}, "ground_state": {"method": "r²SCAN", "program": "dft", "energy_above_hull_meV_per_atom": 0, "magnetic_order": "none"}, "run_times": {"this_property": ["r²SCAN single point with electric field gradients (76 atoms, 54 k-points): 35 s on 16 vCPUs (AMD EPYC)."]}}